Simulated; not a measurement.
{"material": "amorphous Si₈₇Al₇Ca₆ oxynitride with 76% N", "family": "silicate glasses and oxynitrides", "design": {"base": "Si", "second": "Al", "second_percent": 7, "third": "Ca", "third_percent": 6, "fourth": null, "fourth_percent": 0, "nitrogen": 76}, "nominal_atomic_percent": {"Al": 2.94, "Ca": 2.52, "N": 44.07, "O": 13.92, "Si": 36.55}, "method": "One cell of this glass, which learned potentials quenched from the melt and DFT then relaxed. One cell's values scatter about the glass's. Springs kept the hot anions from pairing. So fast a quench leaves more disorder than a real glass has, and the composition may really crystallise or unmix. VASP then calculated the cells in r²SCAN+rVV10 at one k-point, without spin. A cell counts as relaxed if no force is over 0.15 eV/Å. A learned potential proposes how the ions follow a strain or a field, and directions in which it slides are pinned. That can leave one cell's modulus a fifth too high. The moduli are Voigt's averages, an upper bound. Neighbours are counted within 1.32 times the cation's usual distance to its three nearest anions, and their means are over the cations. The mean bond length averages each kind of bond's median. The formation energy is from the elements' crystals and molecules, whose runs had their own cutoff and k-meshes, with no correction. The electrons' responses are plain r²SCAN's. The spectrum is of independent electrons on a finer mesh, with the empty bands raised by HSE06's shift. Tauc's line is fitted where α is 30,000 to 200,000 per cm, and no gap is given where it ends well below the cells' lowest transitions. The index is at 633 nm, from ε∞ in a finite field, with that spectrum's dispersion.", "check_against_measurements": {"summary": "Against measurements on dense films and bulk glasses of oxides and oxynitrides, this method's mean error, and its root-mean-square error in a change, were: density 1% low and 5% (45 cases); Young's modulus 18% low and 21% (29 cases); index 1% high and 3% (34 cases); dielectric constant κ 3% low and 37% (76 cases); Tauc gap 13% low and 23% (31 cases, and 1 with no value). Over amorphous materials of all sorts, they were 1% high and 2% for 50 bond lengths, and 1% high and 13% for 53 coordination numbers. No formation energy or thermal conductivity was compared.", "properties": {"density": {"bar": "met", "least_change_taken_as_resolved": "12%"}, "Young's modulus": {"bar": "missed, with an error in a change of 21% (23% among films), against a bar of 11% and 64% for predicting no change", "least_change_taken_as_resolved": "26%"}, "refractive index": {"bar": "missed, with an error in a change of 4.1% among films, against a bar of 3.5% and 19% for predicting no change", "least_change_taken_as_resolved": "7%"}, "dielectric constant κ": {"bar": "missed, with an error in a change of 37% (45% among films), against a bar of 15% and 90% for predicting no change", "least_change_taken_as_resolved": "45%"}, "Tauc gap": {"bar": "missed, with an error in a change of 23%, against a bar of 9% and 39% for predicting no change", "least_change_taken_as_resolved": "26%"}, "mean bond length": {"bar": "missed, with an error in a change of 2.7% among films, against a bar of 2% and 22% for predicting no change", "least_change_taken_as_resolved": "4%"}, "mean coordination number": {"bar": "missed, with an error in a change of 13% (15% among films), against a bar of 10% and 69% for predicting no change", "least_change_taken_as_resolved": "17%"}}}, "atoms_in_the_cell": {"Al": 3, "Ca": 2, "N": 43, "O": 14, "Si": 36}, "density_g_per_cm3": 2.907, "youngs_modulus_gpa": 198.144, "mean_coordination": 4.146, "mean_bond_length_angstrom": 1.799, "formation_energy_ev_per_atom": -1.499, "static_dielectric_constant": 8.198, "refractive_index": 1.918, "tauc_gap_ev": 4.402, "bulk_modulus_gpa": 135.862, "shear_modulus_gpa": 78.821, "electronic_dielectric_constant": 3.583, "hse06_gap_between_levels_at_gamma_ev": 3.971, "failures": [], "structure_from_the_learned_potential": {"cubic_cell_side_angstrom": 10.456, "positions_angstrom": {"Al": [[2.053, 7.139, 2.883], [5.444, 6.36, 9.031], [5.886, 8.824, 1.841]], "Ca": [[8.089, 4.305, 10.185], [0.036, 0.544, 5.669]], "N": [[6.07, 3.531, 5.903], [1.538, 0.047, 7.644], [5.568, 7.122, 2.539], [1.982, 7.506, 10.037], [3.375, 7.877, 3.91], [1.886, 8.923, 1.985], [0.522, 4.381, 5.865], [4.636, 5.329, 4.525], [5.488, 1.441, 0.431], [4.678, 4.1, 2.083], [2.158, 5.819, 1.598], [4.475, 10.034, 2.324], [7.732, 7.76, 6.802], [9.965, 7.579, 8.315], [3.036, 1.897, 1.11], [8.803, 2.537, 6.437], [0.801, 6.771, 4.143], [2.128, 0.1, 3.901], [2.036, 2.818, 8.517], [2.225, 4.164, 4.103], [0.298, 1.429, 9.786], [8.327, 0.293, 10.414], [8.14, 3.94, 4.059], [3.439, 4.31, 6.835], [7.054, 2.143, 8.657], [2.08, 1.977, 6.001], [9.928, 9.276, 3.348], [4.238, 1.407, 7.908], [4.737, 6.021, 0.233], [6.474, 0.908, 6.226], [9.14, 10.374, 7.638], [8.36, 5.037, 6.704], [4.583, 3.463, 9.585], [3.422, 9.903, 10.184], [5.72, 5.817, 7.267], [7.36, 5.275, 1.709], [0.75, 3.577, 0.541], [10.116, 4.918, 2.737], [7.194, 10.096, 2.226], [4.167, 2.37, 4.399], [8.434, 6.891, 4.115], [0.347, 9.421, 10.153], [0.385, 0.889, 1.784]], "O": [[4.278, 7.628, 8.742], [6.501, 1.893, 3.686], [10.226, 6.123, 0.211], [7.282, 6.185, 9.12], [4.043, 0.029, 5.666], [5.499, 9.661, 8.075], [10.039, 8.586, 5.804], [8.903, 1.189, 3.769], [7.713, 9.4, 4.729], [2.564, 5.187, 9.348], [5.831, 8.894, 0.089], [7.84, 2.347, 1.615], [9.997, 3.96, 8.555], [5.758, 7.714, 5.11]], "Si": [[3.912, 3.994, 3.646], [9.861, 0.322, 0.413], [4.084, 0.47, 0.954], [2.134, 3.701, 5.802], [0.863, 10.081, 2.802], [8.401, 5.385, 3.057], [2.02, 9.038, 0.211], [4.404, 3.004, 0.807], [5.084, 0.25, 6.937], [2.493, 1.41, 7.632], [0.285, 7.425, 9.71], [5.441, 2.057, 9.034], [0.605, 5.153, 1.301], [3.271, 3.996, 8.533], [9.7, 4.017, 6.931], [3.018, 6.192, 0.109], [5.756, 2.078, 5.091], [0.618, 3.063, 9.359], [7.375, 6.215, 7.469], [1.341, 2.01, 0.945], [7.71, 3.804, 5.72], [7.209, 0.872, 1.002], [4.8, 6.985, 4.031], [9.185, 8.546, 7.25], [9.947, 7.786, 4.353], [7.939, 2.45, 3.246], [3.225, 9.358, 3.172], [0.218, 0.005, 8.608], [7.35, 7.868, 5.143], [7.827, 1.354, 7.366], [0.707, 5.065, 4.192], [5.696, 5.672, 1.641], [8.353, 10.093, 3.419], [3.077, 1.145, 4.889], [4.958, 4.848, 6.168], [4.738, 9.003, 9.371]]}}, "structure_relaxed_by_dft": {"cubic_cell_side_angstrom": 10.451, "positions_angstrom": {"Al": [[2.049, 7.137, 2.881], [5.444, 6.369, 9.028], [5.892, 8.819, 1.844]], "Ca": [[8.091, 4.315, 10.175], [0.032, 0.551, 5.674]], "N": [[6.073, 3.531, 5.894], [1.536, 0.043, 7.642], [5.562, 7.126, 2.543], [1.975, 7.503, 10.029], [3.365, 7.873, 3.915], [1.889, 8.918, 1.983], [0.525, 4.379, 5.865], [4.628, 5.328, 4.526], [5.489, 1.442, 0.434], [4.675, 4.105, 2.081], [2.157, 5.822, 1.598], [4.48, 10.026, 2.331], [7.722, 7.764, 6.802], [9.952, 7.57, 8.314], [3.042, 1.896, 1.121], [8.803, 2.542, 6.445], [0.806, 6.767, 4.149], [2.13, 0.108, 3.893], [2.036, 2.814, 8.507], [2.22, 4.147, 4.097], [0.286, 1.427, 9.763], [8.315, 0.296, 10.387], [8.146, 3.942, 4.053], [3.443, 4.297, 6.829], [7.045, 2.155, 8.643], [2.072, 1.972, 5.997], [9.922, 9.265, 3.347], [4.24, 1.388, 7.909], [4.732, 6.02, 0.231], [6.467, 0.906, 6.222], [9.139, 10.364, 7.628], [8.36, 5.042, 6.703], [4.573, 3.457, 9.578], [3.418, 9.9, 10.184], [5.721, 5.81, 7.273], [7.358, 5.277, 1.704], [0.746, 3.573, 0.543], [10.114, 4.921, 2.734], [7.198, 10.093, 2.226], [4.166, 2.374, 4.399], [8.429, 6.886, 4.116], [0.338, 9.415, 10.146], [0.385, 0.88, 1.777]], "O": [[4.255, 7.618, 8.747], [6.51, 1.899, 3.684], [10.217, 6.12, 0.213], [7.277, 6.186, 9.123], [4.04, 0.032, 5.658], [5.491, 9.637, 8.066], [10.033, 8.578, 5.806], [8.91, 1.192, 3.769], [7.711, 9.4, 4.729], [2.551, 5.175, 9.349], [5.822, 8.893, 0.092], [7.846, 2.351, 1.604], [9.992, 3.957, 8.555], [5.755, 7.704, 5.114]], "Si": [[3.911, 3.993, 3.643], [9.845, 0.335, 0.404], [4.088, 0.466, 0.962], [2.136, 3.696, 5.804], [0.861, 10.072, 2.803], [8.397, 5.386, 3.053], [2.013, 9.037, 0.207], [4.404, 3.005, 0.807], [5.085, 0.236, 6.93], [2.498, 1.402, 7.628], [0.279, 7.427, 9.709], [5.437, 2.056, 9.03], [0.606, 5.152, 1.303], [3.266, 3.992, 8.524], [9.695, 4.019, 6.932], [3.016, 6.191, 0.105], [5.752, 2.074, 5.084], [0.624, 3.06, 9.356], [7.377, 6.22, 7.469], [1.346, 2.008, 0.953], [7.71, 3.808, 5.712], [7.212, 0.868, 0.998], [4.789, 6.982, 4.036], [9.175, 8.543, 7.251], [9.945, 7.778, 4.355], [7.946, 2.456, 3.237], [3.228, 9.355, 3.177], [0.214, 10.445, 8.598], [7.346, 7.869, 5.143], [7.819, 1.356, 7.36], [0.706, 5.057, 4.192], [5.694, 5.679, 1.64], [8.354, 10.089, 3.419], [3.072, 1.151, 4.884], [4.96, 4.842, 6.168], [4.724, 8.996, 9.369]]}}, "run_times": ["melt and quench on the learned potential PET-MAD-S 1.6 (with VASP's single points, to correct its pressure), 6 runs (98 to 102 atoms): 5,792 to 11,791 s each on 4 vCPUs (AMD EPYC).", "r²SCAN+rVV10 relaxation in VASP, 6 runs (98 to 102 atoms): 163 to 736 s each on 16 vCPUs (AMD EPYC, Intel Xeon).", "r²SCAN response to a field in VASP, 4 runs (98 to 102 atoms): 431 to 1,408 s each on 16 vCPUs (AMD EPYC, Intel Xeon).", "r²SCAN+rVV10 force constants in VASP, 4 runs (98 to 102 atoms): 517 to 703 s each on 16 vCPUs (AMD EPYC, Intel Xeon).", "r²SCAN+rVV10 elastic constants in VASP, 6 runs (98 to 102 atoms): 741 to 1,316 s each on 16 vCPUs (AMD EPYC, Intel Xeon).", "HSE06 levels in VASP, 4 runs (98 to 102 atoms): 126 to 173 s each on 16 vCPUs (AMD EPYC).", "r²SCAN optical spectrum in VASP, 4 runs (98 to 102 atoms): 423 to 564 s each on 16 vCPUs (AMD EPYC, Intel Xeon)."]}